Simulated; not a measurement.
{"formula": "PdIr2S4", "space_group": "Pnma", "property": "electric field gradients and quadrupole couplings", "method": {"name": "r²SCAN", "program": "dft", "known_error": "These runs use's own PAW data, which differ from the ground state's."}, "notes": ["The gradients are for atoms at rest. Vzz is the tensor's principal value of largest size. A coupling is the size of eQVzz/h, for the isotope's tabulated quadrupole moment Q (Stone, IAEA, INDC(NDS)-0833, 2021). A site's number counts its element's sites in the structure's order.", "Spin–orbit coupling is left out, which can move the gradients at and beside Ir. In our tests it moved some heavy elements' by next to nothing, and Bi's in Bi₂Se₃ by over half."], "caution": "Some of these results are doubtful; see the notes after them.", "structure": {"cell": {"a": 11.812, "b": 3.594, "c": 11.411}, "sites": [["Pd", "4c", 0.1221, 0.25, 0.0664], ["Ir", "4c", 0.1049, 0.25, 0.4164], ["Ir", "4c", 0.1576, 0.25, 0.7789], ["S", "4c", 0.0288, 0.25, 0.6112], ["S", "4c", 0.2159, 0.25, 0.2349], ["S", "4c", 0.2747, 0.25, 0.9456], ["S", "4c", 0.4403, 0.25, 0.3678]], "relaxed_in": "r²SCAN", "starting_structure": "a calculated one from the Alexandria database"}, "values": {"sites": {"Pd": {"Vzz_1e21_V_per_m2": null}, "Ir1": {"Vzz_1e21_V_per_m2": 16.8, "asymmetry": 0.21, "Vzz_axis": "at 72° to its shortest bond (to S)", "isotope": "191Ir", "quadrupole_coupling_size_MHz": 331, "highest_NQR_line_MHz": 167}, "Ir2": {"Vzz_1e21_V_per_m2": 7.14, "asymmetry": 0.69, "Vzz_axis": "at 58° to its shortest bond (to S)", "isotope": "191Ir", "quadrupole_coupling_size_MHz": 141, "highest_NQR_line_MHz": 75.9}, "S1": {"Vzz_1e21_V_per_m2": -2.98, "asymmetry": 0.88, "isotope": "33S", "quadrupole_coupling_size_MHz": 5.0, "highest_NQR_line_MHz": 2.8}, "S2": {"Vzz_1e21_V_per_m2": 5.23, "asymmetry": 0.13, "isotope": "33S", "quadrupole_coupling_size_MHz": 8.77, "highest_NQR_line_MHz": 4.4}, "S3": {"Vzz_1e21_V_per_m2": 1.77, "asymmetry": 0.15, "isotope": "33S", "quadrupole_coupling_size_MHz": 2.96, "highest_NQR_line_MHz": 1.49}, "S4": {"Vzz_1e21_V_per_m2": -8.47, "asymmetry": 0.19, "isotope": "33S", "quadrupole_coupling_size_MHz": 14.2, "highest_NQR_line_MHz": 7.15}}}, "ground_state": {"method": "r²SCAN", "program": "dft", "energy_above_hull_meV_per_atom": 49, "magnetic_order": "none"}, "notes_on_the_results": {"notes": ["In 10²¹ V/m², Vzz comes out as +10.2 (asymmetry 0.57) at Pd. That isn't given as a value, since it's what is left of large parts that cancel, on which our codes have disagreed.", "By Löwdin's projections in the DFT code, Ir1's d orbitals hold 7.85 electrons, and dxy + dx²−y² − (dxz + dyz)/2 − dz² is −0.07, with z along the axis of Vzz; Ir2's d orbitals hold 7.83 electrons, and dxy + dx²−y² − (dxz + dyz)/2 − dz² is −0.08, with z along the axis of Vzz. These counts move charge from anions to cations, so they compare only between sites with like neighbours, and to about 0.03 electron. A positive imbalance makes Vzz more positive, but uneven p orbitals, which aren't counted, often outweigh it.", "The gradient at Ir1 and Ir2 is less sure than the known error says.", "Where the asymmetry is near 1, Vzz's sign and axis say little.", "The remaining notes are on the crystal's structure and ground state.", "At its size, the gap in r²SCAN is typically 20 to 40% too narrow, by our tests, and can be under half the real one."]}, "run_times": {"this_property": ["r²SCAN single point with electric field gradients (28 atoms, 96 k-points): 42 s on 4 vCPUs (Intel Xeon).", "r²SCAN single point (28 atoms, 96 k-points): 34 s on 16 vCPUs (AMD EPYC).", "Together these used 12 vCPU-minutes."]}}